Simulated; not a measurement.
{"formula": "Mn5O8", "space_group": "C2/m", "property": "refractive index and optical absorption", "method": {"name": "r²SCAN+U by independent particles, moved to HSE06's gap, without excitons, local fields, phonons or spin–orbit coupling", "program": "dft", "known_error": "We have no test on magnets, and in our tests on 54 other crystals with direct gaps over 1.2 eV, it missed the refractive index measured below the gap by 3% on average."}, "notes": ["In a magnet one shift for all transitions is crude, and those within an ion's own shell, which colour many such crystals, are missing.", "The onsets share the error of HSE06's gap. In our tests on 44 magnetic insulators of 3d metals, HSE06 missed the measured gap, mostly an edge of absorption, by 0.7 eV on average, and was usually too wide.", "Coordinates of k are in the reciprocal axes of the conventional cell.", "The remaining notes are on the crystal's structure and ground state.", "A crystal with this formula and space group has been made, but this one began from another, predicted structure, and needn't have the same arrangement of atoms.", "In our tests on oxides of divalent Mn or Ni, the gap in r²SCAN with a U was mostly too narrow, by up to 1.8 eV.", "r²SCAN+U can choose the wrong magnetic order, or give one to a crystal that really has none."], "caution": "The crystal's structure or ground state is in some doubt; see the notes after the results.", "structure": {"cell": {"a": 10.325, "b": 5.673, "c": 7.032, "beta": 131.13}, "sites": [["Mn", "2a", 0, 0, 0], ["Mn", "4h", 0, 0.2517, 0.5], ["Mn", "4i", 0.2667, 0, 0.0037], ["O", "4i", 0.0203, 0, 0.7024], ["O", "4i", 0.4942, 0, 0.3103], ["O", "8j", 0.2126, 0.2346, 0.1388]], "relaxed_in": "r²SCAN+U (U = 1.7 eV on Mn)", "starting_structure": "a calculated one from the Alexandria database"}, "values": {"refractive_index_at_long_wavelengths": 2.23, "electronic_permittivity": 4.97, "refractive_index_at_589_nm": 2.35, "refractive_index_at_589_nm_by_polarisation": {"at 11° from a": 2.14, "at 30° from c": 2.37, "along b": 2.52}, "birefringence_at_long_wavelengths": 0.328, "birefringence_at_589_nm": 0.377, "abbe_number": null, "onset_of_direct_absorption_at_1_per_μm_eV": 3.1, "onset_above_band_gap_eV": 0.76, "onset_of_direct_absorption_at_10_per_μm_eV": 3.57, "direct_absorption_at_589_nm_per_μm": 0, "efficiency_of_an_ideal_solar_cell_0.5_μm_thick_by_direct_absorption_percent": 2.7}, "ground_state": {"method": "r²SCAN+U", "program": "dft", "energy_above_hull_meV_per_atom": 61, "magnetic_order": "ferrimagnetic"}, "notes_on_the_results": {"notes": ["Every transition is moved up by 1.23 eV, which makes the least direct gap 2.98 eV, as in HSE06. The band gap in HSE06 is 2.34 eV, and without a phonon or the flip of a spin nothing is absorbed between the two.", "The transition across r²SCAN+U's least direct gap, at a point near k = (1, 0.2, −0.5), is weak: its Kane energy 2|p|²/m is 0.02 eV, as a mean over polarisations. The first transition at that point whose mean Kane energy is 1 eV or more lies 2.81 eV higher.", "Some polarisation reaches 1 per μm at 3.01 eV, and at 3.39 eV all of them do, a spread of 0.38 eV. The first polarisation lies perpendicular to the ab plane and the last along a, 88° apart.", "Up to 10 eV, the mean ε₂, smoothed by 0.1 eV, has a peak of 7.0 at 5.4 eV.", "The mean index rises by 0.1065 from 656 to 486 nm, for an Abbe number of 12.7, which doesn't count, since with the flip of a spin the crystal could absorb some of that light across its band gap.", "Sunlight (AM1.5G) offers 8.3 mA/cm² above the band gap of 2.34 eV, of which a film 500 nm thick on a mirror, with no reflection at its front, absorbs 1.5 by direct transitions. With only the radiative loss of a perfect absorber with that gap, a film's efficiency would be 2.7%.", "The remaining notes are on the crystal's structure and ground state.", "Another structure of this formula, a measured one (COD 1514100) in space group C2/m too but with its atoms arranged differently, lies 61 meV per atom below the crystal."]}, "run_times": {"this_property": ["HSE06 single point with band energies (13 atoms, 45 k-points, bands at 7 k-points, spin-polarised): 28 s on 16 vCPUs (AMD EPYC).", "r²SCAN+U single point with independent-particle optics (13 atoms, 256 k-points, 128-point k-mesh for the optics, 127 bands, k·p interpolation between the k-points, spin-polarised): 55 s on 16 vCPUs (AMD EPYC).", "r²SCAN+U single point with independent-particle optics (13 atoms, 256 k-points, 1 k-point for the optics, 44 empty bands, spin-polarised): 39 s on 16 vCPUs (AMD EPYC).", "Together these used 33 vCPU-minutes."]}}